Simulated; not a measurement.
{"formula": "Ca2ScUS6", "space_group": "P2_1/c", "property": "magnetic ordering temperature, exchange couplings and magnons", "method": {"name": "r²SCAN fit to collinear orders' energies, with a classical Monte Carlo", "program": "The DFT code and UppASD 6.0.2", "known_error": "Our tests had too few crystals with such spins to give its error."}, "notes": ["The couplings are from the energies of collinear orders, with the relaxed crystal held. 13 runs were made, in cells of up to 40 atoms. The k-meshes have 12 to 24 points.", "The Curie–Weiss temperature is much rougher than an ordering temperature, and can have the wrong sign where couplings compete.", "With the same couplings, quantum spins S would have mean-field and Curie–Weiss temperatures (S + 1)/S times as large as these classical ones.", "The remaining notes are on the crystal's structure and ground state.", "A partly filled 5f shell has several states in r²SCAN, and a calculation can end in one that is up to 0.1 eV per atom above the lowest, with another gap and another ranking of the magnetic orders.", "The ground state's moments on uranium are the spins alone, without the orbital moments that spin–orbit coupling brings. The real moments on uranium, and their order, may be quite different, or they may vanish.", "r²SCAN puts the filled 5f levels of uranium too high and the empty ones too low, so the real gap may be much wider than r²SCAN's.", "With spin–orbit coupling a gap in r²SCAN is usually too narrow, so it needn't be nearer the real one than the gap without.", "r²SCAN can choose the wrong magnetic order, or give one to a crystal that really has none."], "caution": "Some of these results are doubtful; see the notes after them.", "values": {"neel_temperature_K": null}, "structure": {"cell": {"a": 6.622, "b": 7.151, "c": 11.704, "beta": 123.64}, "sites": [["Ca", "4e", 0.2141, 0.0893, 0.7463], ["Sc", "2a", 0, 0, 0], ["U", "2d", 0.5, 0, 0.5], ["S", "4e", 0.1182, 0.1923, 0.4352], ["S", "4e", 0.2475, 0.6896, 0.4332], ["S", "4e", 0.3753, 0.0414, 0.2473]], "relaxed_in": "r²SCAN", "starting_structure": "a calculated one from the Alexandria database"}, "ground_state": {"method": "r²SCAN", "program": "dft", "energy_above_hull_meV_per_atom": 26, "magnetic_order": "antiferromagnetic"}, "notes_on_the_results": {"notes": ["The fit is too poor for any of the figures below to be given as a value. Such a misfit comes from couplings of more than two spins, from orbitals that are filled differently in different orders, or from longer couplings than could be fitted.", "They are fitted to E = −Σ J e·e over pairs of unit vectors, so a positive J favours parallel spins. There are 4 couplings, out to 7.2 Å, which take in those of longer bonds. Of the couplings, 3 are too small to tell from none, and taken as none. The fit misses the energies by 0.46 meV per spin, where those energies span 1.5 meV per spin. The spins are U 1.0 μB, by the orders' net moments. Spin–orbit coupling is left out, and the functional describes the f moments of U badly, so what follows may be far from the truth.", "The chief couplings in meV, each with the first atom's number of such neighbours and how their spins lie: U–U −0.26 (4 at 6.92 Å, opposed).", "All of one atom's couplings add up to: U +1.03 meV. In such a sum each counts as positive where it favours this order. In the model, parallel spins lie 1.0 meV per spin above this order, with the structure held.", "In the model this order is stable against every small turn, so no spiral, canting or other order lies lower.", "In a classical Monte Carlo (UppASD) it orders at 1.7 K, against 4.0 K in mean field. In one direction its order has next to no stiffness, since its layers or chains are hardly coupled or since couplings cancel, and a lone layer or chain of such spins never quite orders. So the Monte Carlo's figure is only an estimate: the temperature at which the order spreads across the finite sample that was simulated, or across one of its layers. Whether and where the real crystal orders would depend on its anisotropy and on quantum fluctuations, which are left out. The Curie–Weiss temperature is −4.0 K for these classical spins.", "Magnons, by UppASD's linear spin-wave theory without anisotropy: their band is 2.1 meV wide, and long waves travel at 1.8 km/s in the fastest direction. The long waves' speed in the slowest direction couldn't be settled.", "The remaining notes are on the crystal's structure and ground state.", "The ground state's band edges weren't searched for again with spin–orbit coupling, so its gap with that may be too wide."]}, "run_times": {"this_property": ["r²SCAN single point, 12 runs (spin-polarised): from 10 s (20 atoms, 24 k-points) to 55 s (40 atoms, 12 k-points) on 16 vCPUs, summing to 6.1 min.", "r²SCAN single point (20 atoms, 24 k-points, spin-polarised): 50 s on 4 vCPUs (Intel Xeon).", "UppASD, classical Heisenberg Monte Carlo temperature scan with the model's ground state and spin waves (4 spins and 8 couplings per cell, supercells of some thousands of spins): 64 s on 16 vCPUs (AMD EPYC).", "Together these used 2.0 vCPU-hours."]}}